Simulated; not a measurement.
{"formula": "SrMgAg4", "space_group": "F-43m", "property": "orbital make-up of the electronic states", "method": {"name": "r²SCAN, with Löwdin's projections of the states", "program": "our DFT code", "known_error": "In our tests on 61 crystals, our DFT code and VASP agreed within 0.05 eV on a centre and 1 point on a share nine times in ten, but another choice of orbitals often changes a share by 10 to 60% of itself, and typically moves a centre by 0.1 eV, or by 0.3 for an early metal's d and 0.7 for a metal's p."}, "notes": ["Our DFT code projects the states on free atoms' orbitals, made orthogonal by Löwdin's method, and our own script averages over energy, so counts and shares are approximate.", "A shell's centre is the mean energy of the middle 80% of its filled states, over all its element's atoms, and its marks are the means around their 10% and 90% points. Its count includes its share of the bonds, so a formally empty shell has one too.", "Energies are from the Fermi level, and states are counted down to −12 eV. A shell may have gaps between its marks, so its centre is a mean and needn't be a level. Weight in a distant band can pull a mark far out, and the centre too.", "Densities of states are of both spins, and are converged to about 5%, except beside narrow peaks and in dips. Those at the Fermi level are averaged over about 0.1 eV, so beside a steep edge they take in its tail.", "The empty d shell of Sr is projected on for the shares, and not for the counts.", "The d shell of Sr is wide enough to take in part of the neighbours' states, so its weight at the Fermi level can be too high."], "caution": "Some of these results are doubtful; see the notes after them.", "structure": {"cell": {"a": 8.029}, "sites": [["Sr", "4a", 0, 0, 0], ["Mg", "4c", 0.25, 0.25, 0.25], ["Ag", "16e", 0.6242, 0.6242, 0.6242]], "relaxed_in": "r²SCAN", "starting_structure": "a calculated one from the Alexandria database"}, "values": {"filled_shells": {"Ag 4d": {"electrons_per_atom": 9.9, "centre_eV": -4.87, "lower_mark_eV": -5.9, "upper_mark_eV": -3.8}}, "states_at_the_fermi_level_per_eV_per_atom": 0.57, "mean_states_per_eV_per_atom_in_ranges_from_the_fermi_level": {"−1.5 to 0 eV": 0.32, "−0.3 to 0 eV": 0.54, "0 to 0.3 eV": 0.42, "0 to 1.5 eV": 0.3}, "shares_at_the_fermi_level_percent": {"Sr 4d": 39, "Ag 4d": 8, "the rest": 52}, "states_at_the_fermi_level_per_eV_per_atom_of_its_element": {"Sr 4d": 1.34, "Ag 4d": 0.07}}, "ground_state": {"method": "r²SCAN", "program": "our DFT code", "energy_above_hull_meV_per_atom": 56, "magnetic_order": "none"}, "notes_on_the_results": {"notes": ["Within 1.5 eV of the Fermi level the density of states, per eV and atom and averaged over about 0.1 eV, is highest (0.59) at −0.05 eV. It stays above half of that from −0.62 to +0.68 eV. Within 1.5 eV of the Fermi level it is lowest (0.083) at +1.05 eV.", "The rest of the states lies in shells that aren't named, such as most elements' outer s, or in no orbital, as between the atoms. At the Fermi level it is so large that the named shells are a poor description. Most metals' empty p shells aren't projected on, so their neighbours' counts and shares take in part of that weight."]}, "run_times": {"this_property": ["Our DFT code, r²SCAN single point with density of states, 2 runs (6 atoms, 8×8×8 k-mesh, 14×14×14 k-mesh for the density of states): 29 to 33 s each on 4 vCPUs (AMD EPYC).", "Of these, the runs added for the analysis of the shells (methods run: r²SCAN) used 2.2 vCPU-minutes.", "Of these, the runs added for the analysis of the Fermi level (methods run: r²SCAN) used 1.9 vCPU-minutes.", "A calculation may also rest on runs that weren't added for it."]}}